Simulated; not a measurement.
{"formula": "C38H32O4Si4", "space_group": "P-1", "property": "spin–orbit splittings at the band edges", "method": {"name": "r²SCAN with spin–orbit coupling", "program": "dft", "known_error": "In our tests on 11 semiconductors with no atom heavier than tellurium, r²SCAN's split-off energies were typically 5% under the measured ones (in Carrier and Wei, arXiv:cond-mat/0403409), while its gaps are usually too narrow, and its spin splittings have had only one test against measurement (Sakano et al., arXiv:1205.3005)."}, "notes": ["The bands, and so the gap, were made self-consistent with spin–orbit coupling, with no atom moved.", "The crystal has an inversion, which with time reversal keeps every level twofold, so no band's spins are split.", "Coordinates of k are in the reciprocal axes of the conventional cell.", "The remaining notes are on the crystal's structure and ground state.", "In a crystal of molecules, the gap in r²SCAN+rVV10 was typically 35 to 45% narrower than by G₀W₀ in our tests."], "structure": {"cell": {"a": 8.569, "b": 8.6, "c": 10.785, "alpha": 89.5, "beta": 81.22, "gamma": 78.24}, "sites": [["H", "2i", -0.0094, 0.5188, 0.296], ["H", "2i", 0.0253, 0.6945, 0.8936], ["H", "2i", 0.2074, 0.3441, 0.0255], ["H", "2i", 0.2445, 0.5843, 0.1919], ["H", "2i", 0.258, 0.4936, 0.5093], ["H", "2i", 0.2557, 0.0763, 0.4135], ["H", "2i", 0.2776, 0.7765, 0.8101], ["H", "2i", 0.2784, 0.5647, 0.6576], ["H", "2i", 0.2898, 0.9897, 0.1647], ["H", "2i", 0.3756, 0.6382, 0.5203], ["H", "2i", 0.3919, 0.164, 0.5819], ["H", "2i", 0.413, 0.9211, 0.9445], ["H", "2i", 0.4302, 0.7216, 0.3009], ["H", "2i", 0.4749, 0.3706, 0.9197], ["H", "2i", 0.5039, 0.3985, 0.1994], ["H", "2i", 0.5091, 0.1432, 0.3101], ["Si", "2i", 0.0382, 0.0947, 0.6866], ["Si", "2i", 0.0869, 0.7601, 0.5584], ["C", "2i", 0.0108, 0.7978, 0.0779], ["C", "2i", 0.0823, 0.7577, 0.9545], ["C", "2i", 0.0859, 0.882, 0.1551], ["C", "2i", 0.1035, 0.4354, 0.2994], ["C", "2i", 0.1034, 0.293, 0.3632], ["C", "2i", 0.1461, 0.2369, 0.864], ["C", "2i", 0.1972, 0.1872, 0.7372], ["C", "2i", 0.2263, 0.8028, 0.9075], ["C", "2i", 0.231, 0.9245, 0.1067], ["C", "2i", 0.2469, 0.473, 0.2405], ["C", "2i", 0.2452, 0.3057, 0.9282], ["C", "2i", 0.2519, 0.1887, 0.3657], ["C", "2i", 0.2653, 0.5996, 0.5613], ["C", "2i", 0.3011, 0.8857, 0.9827], ["C", "2i", 0.3498, 0.2027, 0.679], ["C", "2i", 0.3926, 0.3684, 0.2448], ["C", "2i", 0.3955, 0.2257, 0.3072], ["C", "2i", 0.3966, 0.3208, 0.8681], ["C", "2i", 0.4503, 0.2682, 0.7443], ["O", "2i", 0.0667, 0.8094, 0.4142], ["O", "2i", 0.1161, 0.9161, 0.6307]], "relaxed_in": "r²SCAN+rVV10", "starting_structure": "a measured one from the Crystallography Open Database"}, "values": {"r²SCAN_gap_without_the_coupling_eV": 2.9, "r²SCAN_gap_with_the_coupling_eV": 2.9, "valence_top_at": "zone-boundary point k = (0.5, 0.5, 0)", "conduction_bottom_at": "zone-boundary point k = (0, 0, 0.5)", "valence_spin_splitting_meV": 0, "valence_spin_splitting_coefficient_α_eV_Å": 0, "conduction_spin_splitting_meV": 0, "conduction_spin_splitting_coefficient_α_eV_Å": 0}, "ground_state": {"method": "r²SCAN+rVV10", "program": "dft", "energy_above_hull_meV_per_atom": 150, "magnetic_order": "none"}, "notes_on_the_results": {"notes": ["Without the coupling, neither edge is a threefold level that lies clear of the other bands, so no split-off energy is given."]}, "run_times": {"this_property": ["r²SCAN single point, 2 runs (78 atoms): 11 s (18 k-points) and 20 s (60 k-points) on 16 vCPUs (AMD EPYC).", "r²SCAN single point with band energies, 3 runs (78 atoms, 18 k-points): from 24 s (bands at 15 k-points) to 65 s (bands at 96 k-points) on 16 vCPUs, summing to 2.0 min.", "r²SCAN+SOC single point with band energies (78 atoms, 18 k-points, with a search for the band edges over many further k-points): 31 s on 16 vCPUs (AMD EPYC).", "Together these used 48 vCPU-minutes."]}}